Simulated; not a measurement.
{"property": "capture of carriers at a defect's level", "host": "monoclinic HfO₂", "formula": "HfO2", "space_group": "P2_1/c", "defect": "C on a site of O next to F on a site of O", "symbol": "C_O–F_O", "level": "(+3/+2)", "lies_on": "site 2 of O's 2 kinds (3 Hf at a mean 2.08 Å in the crystal) and site 2 of O's 2 kinds (3 Hf at a mean 2.08 Å in the crystal)", "series": ["Capture at the levels of C_O–F_O in monoclinic HfO₂", "Capture at the (+3/+2) level of C_O in monoclinic HfO₂, alone and with a neighbouring defect", "Capture at the (+3/+2) level of F_O in monoclinic HfO₂, alone and with a neighbouring defect"], "method": "Every value is calculated by DFT, and not measured, in our plane-wave PAW DFT code. Each is under its method's name: the screened hybrid HSE06; DD-r²SCAN, which is r²SCAN with a share of 1/ε∞ = 0.22 of unscreened exact exchange; the middle-range hybrid HISS; or plain r²SCAN, whose gap is too narrow. The cell has 144 sites, on r²SCAN's lattice, with one mean-value k-point and smooth cutoffs centred on 510 eV (HSE06 and HISS) and 570 eV (DD-r²SCAN and r²SCAN). Each charge's start came from a search of many sites, shapes and spins in r²SCAN and HSE06, on an earlier build. HSE06 relaxed those starts. To find two states that a downhill path joins, one charge's structure is then given the other charge and relaxed. Each method relaxed both states at those spins, and followed each along the line through the minima, with closed shells kept unpolarised. Lower electronic states were searched for at both minima's structures, and not at the other points. The points take a looser SCF tolerance than the default, which moved a test's energy by under 0.2 meV. Where the carrier leaves its orbital on the defect, the difference of the two curves is extended as a straight line. Levels have Kumagai and Oba's correction (Phys. Rev. B 89, 195205), and count from that method's own band edges. The ions beyond the cell are added, as a second vibration that a point charge displaces, to the relaxation energies, Huang–Rhys factors, light, barriers and cross-sections. Cross-sections follow Alkauskas, Yan and Van de Walle (Phys. Rev. B 90, 075202), on each method's anharmonic curves. All take HSE06's electron–phonon coupling with the bands within 26 meV of the edge, uncorrected for the cell's charge, and a point charge's Sommerfeld factor at HSE06's harmonic mean mass. That analysis is by our own code. There is no spin–orbit coupling, dispersion term, vibrational entropy or narrowing of the gap by vibrations.", "lab_check": {"result": "This kind missed most of the marks that were set before it was compared with measurements. Only its levels passed. The figures are HSE06's, mostly for Si, Ge and GaN, and no gate oxide or silicon nitride was checked.", "levels": "Passed in HSE06 and DD-r²SCAN, and missed in the other two. 55 of 57 were found, and missed by 0.13 eV on average (10% of the gap), and by up to 0.67. DD-r²SCAN's missed by 0.13, HISS's by 0.18 and r²SCAN's by 0.28. Differences within a host missed by 0.14 eV, which is 90% of their mean size, though those over 0.2 eV had the right sign in 93% of pairs. The only three in oxides (Ga₂O₃ and ZnO) were all about 0.4 eV too shallow (34 to 71% of their depth). HSE06's gaps of GaN and AlN are 8% too narrow, and the other hybrids' 5 to 16% too wide. Oxides' gaps may be further off.", "relaxation_energies": "Missed. 20 were too large by 0.17 eV on average (53% of the measured mean), as an offset and not a factor, and the other hybrids' were larger still. In GaN about 0.07 eV of that comes from how the measured ones are defined. Changes within a host were good to 28%, and those over 0.1 eV had the right sign in 96% of pairs. Ten phonon energies were 37% too low, largely as they leave out the ions beyond the cell.", "light": "Missed. All 16 energies were too low, by 0.45 eV on average (17%; DD-r²SCAN's missed by 12% and HISS's by 11%) and by up to 1.3 in ZnO, though changes over 0.2 eV within a host all had the right sign. Ten widths in GaN were within 11% on average, but their order was unreliable.", "cross_sections": "Missed badly. 30 of 44 got a value. The 16 that release under three times their relaxation energy were off by a median factor of 10, and by up to 10⁵. The other 14 were off by a median factor of about 6,000, and by up to 10¹⁰ or more, nearly all too low, as were all 7 at attractive centres.", "barriers": "Missed. The cross-sections' own had a value for only 11, which missed by 0.02 eV on average, or as much as their size. Of the 16 classical barriers on the curves, 8 were under 0.1 eV, and the rest were 0.12 to 2.3 eV. So a high barrier or a small cross-section here doesn't show that the real capture is slow."}, "known_error": "A random sample, of 69 levels of 25 defects, was repeated in HSE06 in a cell about twice as large, at one k-point. In gaps over 2 eV the levels moved by 0.3% of the gap on average, the relaxation energies by 1.5% of their mean and the barriers by 5% of theirs. In narrower gaps those were 1.3%, 7% and 27%, the last mostly in a few cases. Cross-sections typically moved under twofold, but at worst by over 10⁵ (in Ge). By the later, fuller set of those repeats, about one in nine distances between the minima, and one in seven Huang–Rhys factors, moved by 10% or more. Searching 26 crossings in all coordinates changed their barriers by about 20% of their mean, and lowered 5 by over 0.1 eV. In a small cell, VASP's HSE06 repeated 172 sums of the two relaxation energies to 0.3% of their mean in the wider gaps, and to 0.5% in the narrower. In one more it ended in another electronic state, and was 55% higher. A barrier that rests on an extended curve is rough. Searching 61 defects again, with three times the random moves, found a lower state at 7 of their 183 stable charges (4%).", "definitions": "Q is the mass-weighted distance along the straight line from the higher charge's minimum (x = 0) to the lower's (x = 1). A charge's relaxation energy is its energy at the other's structure above its own minimum. Its phonon energy is from the cell's curvature along Q about that minimum, and its Huang–Rhys factor counts the phonons in its relaxation. A barrier on the curves is the least classical energy at which the two states meet, with the carrier at its band's edge. Tunnelling or a crossing off the line can make a real activation energy far lower, and a repulsive centre's field adds to it. Marcus's is (released − λ)²/4λ, for the mean relaxation energy λ, where the two are within twofold. A capture is inverted if it releases more than the final charge's relaxation energy. Light's energies are vertical ones, between the level and that band's edge. They're given where they lie in the gap and both charges keep the carrier on the defect, and don't show that it glows. A width is at half height, for a Gaussian. It takes one vibration along the line for all those in the cell, and so is narrower than they would give wherever soft and stiff ones both take part. A cross-section is for direct capture by many phonons alone, into one final structure, and is the coefficient over √(3kT/m), with the density-of-states mass. It leaves out capture through excited or hydrogen-like states, other vibrations, Auger capture and light, so a real one can be far larger. The carrier is taken to be in its band, though many oxides trap holes by themselves. A host's atom between the sites, with an empty site beside it, has sometimes just swung aside by about 1 Å, with its bonds whole. A small v is a vacancy.", "notes_with_values_in_HSE06_unless_they_name_another_method": ["In this host HSE06 traps a hole with no defect, about 0.11 eV from its band's edge. So a defect binds one only by as much as its level is deeper than that.", "Some of these results are doubtful; see the notes after them."], "band_gap_eV": {"HSE06": 5.72, "DD-r²SCAN": 6.58, "HISS": 6.58, "r²SCAN": 4.59}, "level_above_valence_band_eV": {"HSE06": 2.45, "DD-r²SCAN": 2.94, "HISS": 3.04, "r²SCAN": 1.7}, "distance_between_the_minima_u½Å": {"HSE06": 2.54, "DD-r²SCAN": 2.52, "HISS": 2.54, "r²SCAN": 2.47}, "longest_move_of_an_atom_Å": {"HSE06": 0.26, "DD-r²SCAN": 0.26, "HISS": 0.26, "r²SCAN": 0.25}, "part_of_each_relaxation_energy_from_ions_beyond_the_cell_eV": 0.28, "states": [{"charge": 3, "net_spin_μB": 2, "structure_in_HSE06": "One C lies between the sites, with 1 O at 1.33 Å and 3 Hf at 2.32 to 2.79 Å. One F lies on a 3-fold site of O, with 3 Hf at 2.16 to 2.24 Å, 4 O at 2.47 to 2.67 Å and 1 C at 2.65 Å. A 3-fold site of O is empty, 1.20 Å from the C and 2.93 Å from the F. Those two atoms are 2.65 Å apart.", "relaxation_energy_eV": {"HSE06": 1.18, "DD-r²SCAN": 1.22, "HISS": 1.27, "r²SCAN": 1.1}, "phonon_energy_meV": {"HSE06": 35, "DD-r²SCAN": 36, "HISS": 36, "r²SCAN": 34}, "Huang_Rhys_factor": {"HSE06": 29.0, "DD-r²SCAN": 30.0, "HISS": 31.0, "r²SCAN": 27.0}}, {"charge": 2, "net_spin_μB": 1, "structure_in_HSE06": "One C lies 0.94 Å from a 3-fold site of O, with 1 O at 1.45 Å and 2 Hf at 2.18 to 2.20 Å. One F lies on a 3-fold site of O, with 3 Hf at 2.15 to 2.25 Å, 5 O at 2.48 to 2.78 Å and 1 C at 2.74 Å. Those two atoms are 2.74 Å apart.", "relaxation_energy_eV": {"HSE06": 1.11, "DD-r²SCAN": 1.15, "HISS": 1.2, "r²SCAN": 1.04}, "phonon_energy_meV": {"HSE06": 33, "DD-r²SCAN": 34, "HISS": 35, "r²SCAN": 32}, "Huang_Rhys_factor": {"HSE06": 29.0, "DD-r²SCAN": 29.0, "HISS": 30.0, "r²SCAN": 27.0}}], "electron_capture": {"reaction": "C_O–F_O(+3) + e⁻ → C_O–F_O(+2)", "centre": "attractive", "energy_released_eV": {"HSE06": 3.27, "DD-r²SCAN": 3.64, "HISS": 3.53, "r²SCAN": 2.89}, "barrier_rests_on_an_extended_curve_in": "HSE06, DD-r²SCAN and HISS", "Marcus's_barrier_eV": {"HSE06": 0.99, "DD-r²SCAN": 1.28, "HISS": 1.07, "r²SCAN": 0.76}, "emitted_light_eV": {"HSE06": 2.16, "DD-r²SCAN": 2.49, "HISS": 2.33, "r²SCAN": 1.84}, "its_width_at_0_K_eV": {"HSE06": 0.52, "DD-r²SCAN": 0.53, "HISS": 0.54, "r²SCAN": 0.51}, "absorbed_light_that_frees_the_carrier_eV": {"HSE06": 4.45, "DD-r²SCAN": 4.86, "HISS": 4.8, "r²SCAN": 3.99}, "doubts_on_the_cross_section": "An attractive centre often captures much faster through its hydrogen-like states.", "direct_multiphonon_cross_section_at_300_K_cm²": {"HSE06": 1.7e-24, "DD-r²SCAN": "under 1e-24", "HISS": "under 1e-24", "r²SCAN": 3.1e-22}, "in_HSE06": {"coupling_eV_per_u½Å": 0.012, "coupling_taken_at": "C_O–F_O(+2)", "Sommerfeld_factor_at_300_K": 31.0, "coefficient_at_300_K_cm³_per_s": 1.6e-17, "cross_section_cm²": {"150 K": "under 1e-24", "450 K": 3.3e-23}, "its_activation_energy_near_300_K_eV": 0.15}}, "hole_capture": {"reaction": "C_O–F_O(+2) + h⁺ → C_O–F_O(+3)", "centre": "repulsive", "energy_released_eV": {"HSE06": 2.45, "DD-r²SCAN": 2.94, "HISS": 3.04, "r²SCAN": 1.7}, "barrier_on_the_curves_eV": {"r²SCAN": 0.08}, "Marcus's_barrier_eV": {"HSE06": 0.37, "DD-r²SCAN": 0.65, "HISS": 0.67, "r²SCAN": 0.09}, "emitted_light_eV": {"HSE06": 1.27, "DD-r²SCAN": 1.72, "HISS": 1.78, "r²SCAN": 0.6}, "its_width_at_0_K_eV": {"HSE06": 0.55, "DD-r²SCAN": 0.56, "HISS": 0.57}, "absorbed_light_that_frees_the_carrier_eV": {"HSE06": 3.56, "DD-r²SCAN": 4.09, "HISS": 4.24, "r²SCAN": 2.74}, "doubts_on_the_cross_section": "A point charge overstates the repulsion of so heavy or weakly screened a carrier.", "direct_multiphonon_cross_section_at_300_K_cm²": {"HSE06": 2.4e-24, "DD-r²SCAN": "under 1e-24", "HISS": "under 1e-24", "r²SCAN": 1.2e-21}, "in_HSE06": {"coupling_eV_per_u½Å": 0.0074, "coupling_taken_at": "C_O–F_O(+3)", "Sommerfeld_factor_at_300_K": 6.9e-06, "coefficient_at_300_K_cm³_per_s": 1.6e-17, "cross_section_cm²": {"150 K": "under 1e-24", "450 K": 6.5e-23}, "its_activation_energy_near_300_K_eV": 0.21}}, "agreement_between_methods": {"the_level_lies": {"in the gap's lower half": "HSE06, DD-r²SCAN, HISS and r²SCAN"}, "the_lower_barrier_on_the_curves_is": {"the hole's": "HSE06, DD-r²SCAN, HISS and r²SCAN"}, "the_electron's_capture_is": {"inverted": "HSE06, DD-r²SCAN, HISS and r²SCAN"}, "the_hole's_capture_is": {"inverted": "HSE06, DD-r²SCAN, HISS and r²SCAN"}, "range_of_λ_among_the_hybrids_as_percent_of_its_mean": 7}, "atoms_in_HSE06": {"orbital_that_takes_the_carrier": "By Löwdin's projections at x = 0.5 and one k-point, which can make like atoms differ, it has 50% on C1 (mostly p), 16% on Hf4 (mostly d), 10% on O1 (mostly p) and 9% on Hf2 (mostly d), and 1% on the half of the atoms that is furthest from the defect.", "bonds_and_near_distances_that_change_most_Å_from_+3_to_+2": ["Hf4–C1 2.336 → 2.182", "Hf6–C1 2.789 → 2.938", "O1–C1 1.327 → 1.446", "Hf2–C1 2.320 → 2.203", "Hf4–O1 2.320 → 2.210", "O8–Hf4 2.049 → 2.135"], "columns": "atom | place at x = 0, in Å from the defect's middle | move to x = 1, in Å | moments at x = 0 and 1, in μB | Bader charges likewise", "nearest_atoms": ["C1 | -0.21 -0.79 0.49 | 0.00 -0.06 -0.25 | 1.04 0.57 | -0.03 -0.56", "F1 | 0.41 1.76 0.20 | 0.03 0.05 -0.01 | 0.02 0.01 | -0.81 -0.81", "O1 | -0.36 -1.49 1.62 | -0.02 -0.01 -0.09 | 0.28 0.09 | -1.32 -1.27", "Hf1 | -1.48 2.78 -0.01 | 0.01 0.00 0.00 | 0.01 0.01 | 2.79 2.79", "Hf2 | 1.73 0.07 -0.43 | -0.04 -0.02 0.04 | 0.14 0.07 | 2.72 2.68", "Hf3 | 1.11 2.33 2.25 | 0.01 0.00 0.00 | 0.01 0.00 | 2.79 2.79", "Hf4 | -1.50 -2.68 -0.01 | 0.00 0.08 -0.01 | 0.17 0.05 | 2.69 2.62", "Hf5 | -0.99 -0.24 -2.69 | 0.00 -0.02 0.05 | 0.01 0.01 | 2.76 2.76", "O2 | -2.31 -1.45 -1.58 | -0.10 0.00 -0.04 | 0.02 0.01 | -1.42 -1.42", "O4 | 2.59 1.15 1.19 | 0.00 0.00 0.01 | 0.00 0.00 | -1.40 -1.40", "O5 | -0.63 3.35 1.85 | 0.00 0.00 0.01 | 0.00 0.00 | -1.36 -1.36", "O6 | 2.28 -1.39 0.98 | 0.02 -0.01 0.01 | 0.02 0.01 | -1.39 -1.39", "O7 | -0.20 4.19 -0.71 | -0.01 0.02 0.00 | 0.00 0.00 | -1.35 -1.35", "Hf6 | -1.87 -0.21 2.66 | 0.04 -0.04 -0.04 | 0.05 0.03 | 2.77 2.78", "O8 | -2.44 -4.01 1.23 | -0.02 -0.01 0.02 | 0.01 0.00 | -1.39 -1.40"]}, "curves_in_HSE06": {"columns": "x | Q in u½Å | the cell's energy in eV above its own minimum, of C_O–F_O(+3) | of C_O–F_O(+2). Brackets mark a point that the curve leaves out, as one charge's electrons are changing their state there or before it, and a dash one that wasn't obtained.", "points": ["-1.69 | -4.28 | 2.592 | –", "-1.23 | -3.13 | 1.396 | (3.896)", "-0.81 | -2.04 | 0.599 | 2.618", "-0.39 | -0.99 | 0.141 | 1.583", "0.00 | 0.00 | 0.000 | 0.828", "0.25 | 0.63 | 0.057 | 0.469", "0.50 | 1.27 | 0.228 | 0.209", "0.75 | 1.90 | 0.508 | 0.053", "1.00 | 2.54 | 0.895 | 0.000", "1.41 | 3.57 | 1.739 | 0.140", "1.85 | 4.68 | 2.897 | 0.597", "2.30 | 5.83 | (4.170) | 1.394", "2.78 | 7.06 | – | 2.591"]}, "host_crystal": {"primitive_cell_Å": ["5.1136 0.0000 -0.0068", "0.0000 5.1816 0.0000", "-0.8647 0.0000 5.2237"], "supercell_matrix": [[-1, 2, -1], [1, 2, 1], [2, -1, -1]], "nearest_image_Å": 12.4, "means_over_directions_in_r²SCAN": {"optical_permittivity": 4.55, "static_permittivity": 17.6, "mean_longitudinal_optical_phonon_meV": 83}, "masses_of_one_band_and_valley_in_HSE06": {"electron": {"density_of_states": 1.6, "harmonic_mean": 1.3}, "hole": {"density_of_states": 3.1, "harmonic_mean": 2.7}}}, "notes_on_the_results": {"notes_with_values_in_HSE06_unless_they_name_another_method": ["This C_O–F_O(+3) lies 0.06 eV above the lowest that was found at that charge. The level between the two charges' lowest states is at 2.51 eV from the valence band's edge.", "In C_O–F_O(+3), C has left its site.", "C_O–F_O(+3) is never the lowest charge (a negative U), by at least 0.09 eV: +4 and +2 are equal at 2.59 eV from the valence band's edge.", "In the search for starts C_O–F_O(+3) had another spin within 0.1 eV, so its spin is undecided.", "In the search for starts this pair at +3 lay above its separated parts at every Fermi level, so there it isn't bound, and would last only while they can't move.", "When the lowest C_O–F_O(+3) was given an electron, it relaxed to a state 0.14 eV above the lowest C_O–F_O(+2)."]}, "run_times": ["HSE06 relaxation and search for lower electronic states in our DFT code, 4 runs (144 atoms): 33 to 52 s each on one H100.", "HSE06 in our DFT code: both charges' relaxations, the points of both curves, and the searches for lower electronic states (144 atoms): 313 s on one H100.", "HSE06 relaxation of the perfect supercell, and band edges in the primitive cell, in our DFT code (144 atoms): 19 s on one H200.", "HSE06 electron–phonon couplings with the band edges in our DFT code (144 atoms): 208 s on one H100.", "DD-r²SCAN in our DFT code: both charges' relaxations, the points of both curves, and the searches for lower electronic states (144 atoms): 429 s on one H100.", "DD-r²SCAN relaxation of the perfect supercell, and band edges in the primitive cell, in our DFT code (144 atoms): 26 s on one H200.", "HISS in our DFT code: both charges' relaxations, the points of both curves, and the searches for lower electronic states (144 atoms): 417 s on one H100.", "HISS relaxation of the perfect supercell, and band edges in the primitive cell, in our DFT code (144 atoms): 49 s on one H200.", "r²SCAN in our DFT code: both charges' relaxations, the points of both curves, and the searches for lower electronic states (144 atoms): 2,060 s on 32 vCPUs (AMD EPYC 9755).", "r²SCAN relaxation of the perfect supercell, and band edges in the primitive cell, in our DFT code (144 atoms): 21 s on 32 vCPUs (AMD EPYC)."]}